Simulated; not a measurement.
{"formula": "Hf3TcRu2", "space_group": "P4/mmm", "property": "Bader charges", "method": {"name": "r²SCAN, with Bader's analysis of the density", "program": "our DFT code", "known_error": "In our tests on over 100 crystals, our DFT code's and VASP's mean charges of an element differed by 0.01 e in the median, and by about 0.3 e at most, in perchlorates, where our DFT code's match a calculation with all the electrons."}, "notes": ["Sites are numbered by element in the order of the structure's list, and are given only where an element's atoms differ by 0.05 e or more.", "A Bader charge is not an oxidation state: in a salt it's usually smaller, and in an alloy it also counts how the atoms share the space.", "Our own script averages the atoms' charges, and gives any maximum of the density on a bond between two like atoms of a non-metal or metalloid to those atoms.", "Electrons between the atoms, as in an electride, count as an atom's unless the density has a maximum there.", "The values leave out spin–orbit coupling."], "values": {"mean_charges_e": {"Hf": 1.5, "Tc": -1.42, "Ru": -1.54}, "charges_of_unlike_sites_e": {"Hf1": 1.57, "Hf2": 1.47}, "mean_basin_volumes_Å3": {"Hf": 13.0, "Tc": 20.7, "Ru": 21.0}}, "structure": {"cell": {"a": 3.233, "c": 9.722}, "sites": [["Hf", "1a", 0, 0, 0], ["Hf", "2g", 0, 0, 0.3348], ["Tc", "1d", 0.5, 0.5, 0.5], ["Ru", "2h", 0.5, 0.5, 0.1641]], "relaxed_in": "r²SCAN", "starting_structure": "a calculated one from the Open Quantum Materials Database"}, "ground_state": {"method": "r²SCAN", "program": "our DFT code", "energy_above_hull_meV_per_atom": 2, "magnetic_order": "none"}, "repeats": [{"of": "Bader's analysis", "report": ["The program critic2 divided VASP's r²SCAN density of our DFT code's structure among the atoms by Bader's method.", "Bader charges, in e, as each element's mean: Hf +1.45, Tc −1.37 and Ru −1.49.", "Where an element's atoms differ, their charges by site are: Hf1 +1.52 and Hf2 +1.41."]}], "run_times": {"this_property": ["Our DFT code, r²SCAN single point with Bader charges (6 atoms, 864 k-points): 25 s on 4 vCPUs (Intel Xeon)."]}}